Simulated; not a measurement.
{"series": "Core levels after adsorption of H2S and the thiols, RSH, on bare W(110)", "what_changes": "the group R", "about": "These values are gathered from the members' own records, and the series may have further members that aren't given here. A pair of members is compared in the methods that have both. The methods disagree on it if two put it in opposite orders, each by more than any stated margin, and it's otherwise too close to tell if one is within that margin. Signs are counted likewise. A percentage is null where the mean size is within the margin. Agreement between methods doesn't show that they're right.", "quantities": [{"quantity": "S 2p3/2 binding energy from the Fermi level, in eV", "methods_and_checks": ["Plane-wave PAW DFT in VASP 6.6.1, as the difference of total energies with and without a core hole, corrected on a surface for the hole's periodic images. Each functional takes the same structure, which r²SCAN+rVV10 in our DFT code relaxed, mostly from a learned potential's proposal. Each element's binding energies are tied to one measured line, so the functionals' agreement on their size shows little, and it's their changes between members that test them. The runs have a frozen core, and on our test molecules r²SCAN's 2p shifts of Al, Si, P and S were on average 6 to 7% larger than all-electron PySCF's, by up to 0.6 eV, and some metals' were off by as large a share or more. A small shift whose initial- and final-state parts nearly cancel can be off by a larger one. A member with unlike atoms of an element gives the sort that its note names. Unless the quantity names an element, that atom can be of another element from one member to the next, as the one that binds comes first. Outside metals each face has its own zero, its vacuum level, so a change of binding energy between faces includes that of their potentials, and spectra wouldn't show it as it stands. Members can differ in their site and coverage, and their own records have the known errors."], "members": [{"member": "H2S", "note": "2p3/2 of S in H2S, bonded to 2 H, and to 2 W of the surface; its sort is unchecked against measurements", "r²SCAN": 164.31, "RPBE": 164.25, "PBEsol": 164.26}, {"member": "MeSH", "note": "2p3/2 of S in MeSH, bonded to H and C, and to 2 W of the surface; its sort is unchecked against measurements", "r²SCAN": 164.22, "RPBE": 164.19, "PBEsol": 164.19}, {"member": "EtSH", "note": "2p3/2 of S in EtSH, bonded to H and C, and to 2 W of the surface; its sort is unchecked against measurements", "r²SCAN": 164.11, "RPBE": 164.09, "PBEsol": 164.09}, {"member": "BuSH", "note": "2p3/2 of S in BuSH, bonded to H and C, and to 2 W of the surface; its sort is unchecked against measurements", "r²SCAN": 164.08, "RPBE": 164.06, "PBEsol": 164.06}, {"member": "HexSH", "note": "2p3/2 of S in HexSH, bonded to H and C, and to 2 W of the surface; its sort is unchecked against measurements", "r²SCAN": 164.1, "RPBE": 164.08, "PBEsol": 164.08}, {"member": "PhSH", "note": "2p3/2 of S in PhSH, bonded to H and C, and to 2 W of the surface; its sort is unchecked against measurements", "r²SCAN": 164.21, "RPBE": 164.18, "PBEsol": 164.2}], "agreement": {"margin": 0.1, "all methods": {"on_each_member's_sign": {"agree": 6, "disagree": 0}, "on_each_pair's_order": {"agree": 6, "disagree": 0, "too_close_to_tell": 9}}, "RPBE against r²SCAN": {"on_each_member's_sign": {"agree": 6, "disagree": 0}, "on_each_pair's_order": {"agree": 6, "disagree": 0, "too_close_to_tell": 9}, "mean_difference": -0.03, "mean_absolute_difference_as_percent_of_the_mean_size": 0.0, "mean_absolute_difference_in_changes_between_members_as_percent_of_their_mean_size": 14.9}, "PBEsol against r²SCAN": {"on_each_member's_sign": {"agree": 6, "disagree": 0}, "on_each_pair's_order": {"agree": 7, "disagree": 0, "too_close_to_tell": 8}, "mean_difference": -0.025, "mean_absolute_difference_as_percent_of_the_mean_size": 0.0, "mean_absolute_difference_in_changes_between_members_as_percent_of_their_mean_size": 14.3}}}, {"quantity": "shift of the named atom's line from the free molecule's, in eV", "methods_and_checks": ["Plane-wave PAW DFT in VASP 6.6.1, as the difference of total energies with and without a core hole, corrected on a surface for the hole's periodic images. Each functional takes the same structure, which r²SCAN+rVV10 in our DFT code relaxed, mostly from a learned potential's proposal. Each element's binding energies are tied to one measured line, so the functionals' agreement on their size shows little, and it's their changes between members that test them. The runs have a frozen core, and on our test molecules r²SCAN's 2p shifts of Al, Si, P and S were on average 6 to 7% larger than all-electron PySCF's, by up to 0.6 eV, and some metals' were off by as large a share or more. A small shift whose initial- and final-state parts nearly cancel can be off by a larger one. A member with unlike atoms of an element gives the sort that its note names. Unless the quantity names an element, that atom can be of another element from one member to the next, as the one that binds comes first. Outside metals each face has its own zero, its vacuum level, so a change of binding energy between faces includes that of their potentials, and spectra wouldn't show it as it stands. Members can differ in their site and coverage, and their own records have the known errors."], "members": [{"member": "H2S", "note": "2p3/2 of S in H2S, bonded to 2 H, and to 2 W of the surface; counted from free H2S's S bonded to 2 H; its sort is unchecked against measurements", "r²SCAN": -0.97, "RPBE": -1.26, "PBEsol": -1.03}, {"member": "MeSH", "note": "2p3/2 of S in MeSH, bonded to H and C, and to 2 W of the surface; counted from free MeSH's S bonded to H and C; its sort is unchecked against measurements", "r²SCAN": -0.32, "RPBE": -0.58, "PBEsol": -0.4}, {"member": "EtSH", "note": "2p3/2 of S in EtSH, bonded to H and C, and to 2 W of the surface; counted from free EtSH's S bonded to H and C; its sort is unchecked against measurements", "r²SCAN": -0.15, "RPBE": -0.39, "PBEsol": -0.21}, {"member": "BuSH", "note": "2p3/2 of S in BuSH, bonded to H and C, and to 2 W of the surface; counted from free BuSH's S bonded to H and C; its sort is unchecked against measurements", "r²SCAN": -0.04, "RPBE": -0.27, "PBEsol": -0.1}, {"member": "PhSH", "note": "2p3/2 of S in PhSH, bonded to H and C, and to 2 W of the surface; counted from free PhSH's S bonded to H and C; its sort is unchecked against measurements", "r²SCAN": -0.28, "RPBE": -0.49, "PBEsol": -0.32}], "agreement": {"margin": 0.1, "all methods": {"on_each_member's_sign": {"agree": 4, "disagree": 0, "too_close_to_tell": 1}, "on_each_pair's_order": {"agree": 8, "disagree": 0, "too_close_to_tell": 2}}, "RPBE against r²SCAN": {"on_each_member's_sign": {"agree": 4, "disagree": 0, "too_close_to_tell": 1}, "on_each_pair's_order": {"agree": 8, "disagree": 0, "too_close_to_tell": 2}, "mean_difference": -0.246, "mean_absolute_difference_as_percent_of_the_mean_size": 69.9, "mean_absolute_difference_in_changes_between_members_as_percent_of_their_mean_size": 9.4}, "PBEsol against r²SCAN": {"on_each_member's_sign": {"agree": 4, "disagree": 0, "too_close_to_tell": 1}, "on_each_pair's_order": {"agree": 9, "disagree": 0, "too_close_to_tell": 1}, "mean_difference": -0.06, "mean_absolute_difference_as_percent_of_the_mean_size": 17.0, "mean_absolute_difference_in_changes_between_members_as_percent_of_their_mean_size": 3.9}}}, {"quantity": "shift from the substrate's own line, of a surface atom that the species has changed, in eV", "methods_and_checks": ["Plane-wave PAW DFT in VASP 6.6.1, as the difference of total energies with and without a core hole, corrected on a surface for the hole's periodic images. Each functional takes the same structure, which r²SCAN+rVV10 in our DFT code relaxed, mostly from a learned potential's proposal. Each element's binding energies are tied to one measured line, so the functionals' agreement on their size shows little, and it's their changes between members that test them. The runs have a frozen core, and on our test molecules r²SCAN's 2p shifts of Al, Si, P and S were on average 6 to 7% larger than all-electron PySCF's, by up to 0.6 eV, and some metals' were off by as large a share or more. A small shift whose initial- and final-state parts nearly cancel can be off by a larger one. A member with unlike atoms of an element gives the sort that its note names. Unless the quantity names an element, that atom can be of another element from one member to the next, as the one that binds comes first. Outside metals each face has its own zero, its vacuum level, so a change of binding energy between faces includes that of their potentials, and spectra wouldn't show it as it stands. Members can differ in their site and coverage, and their own records have the known errors."], "members": [{"member": "H2S", "note": "4f7/2 of surface W bonded to 10 W, and to S of the species; its sort is unchecked against measurements", "r²SCAN": -0.19, "RPBE": -0.19, "PBEsol": -0.18}, {"member": "MeSH", "note": "4f7/2 of surface W bonded to 10 W, and to S of the species; its sort is unchecked against measurements", "r²SCAN": -0.2, "RPBE": -0.19, "PBEsol": -0.18}, {"member": "EtSH", "note": "4f7/2 of surface W bonded to 10 W, and to S of the species; its sort is unchecked against measurements", "r²SCAN": -0.2, "RPBE": -0.19, "PBEsol": -0.18}, {"member": "BuSH", "note": "4f7/2 of surface W bonded to 10 W, and to S of the species; its sort is unchecked against measurements", "r²SCAN": -0.23, "RPBE": -0.22, "PBEsol": -0.21}, {"member": "HexSH", "note": "4f7/2 of surface W bonded to 10 W, and to S of the species; its sort is unchecked against measurements", "r²SCAN": -0.2, "RPBE": -0.19, "PBEsol": -0.19}, {"member": "PhSH", "note": "4f7/2 of surface W bonded to 10 W, and to 2 C of the species; its sort is unchecked against measurements", "r²SCAN": -0.18, "RPBE": -0.17, "PBEsol": -0.16}], "agreement": {"margin": 0.1, "all methods": {"on_each_member's_sign": {"agree": 6, "disagree": 0}, "on_each_pair's_order": {"agree": 0, "disagree": 0, "too_close_to_tell": 15}}, "RPBE against r²SCAN": {"on_each_member's_sign": {"agree": 6, "disagree": 0}, "on_each_pair's_order": {"agree": 0, "disagree": 0, "too_close_to_tell": 15}, "mean_difference": 0.00833, "mean_absolute_difference_as_percent_of_the_mean_size": 4.2, "mean_absolute_difference_in_changes_between_members_as_percent_of_their_mean_size": null}, "PBEsol against r²SCAN": {"on_each_member's_sign": {"agree": 6, "disagree": 0}, "on_each_pair's_order": {"agree": 0, "disagree": 0, "too_close_to_tell": 15}, "mean_difference": 0.0167, "mean_absolute_difference_as_percent_of_the_mean_size": 8.3, "mean_absolute_difference_in_changes_between_members_as_percent_of_their_mean_size": null}}}, {"quantity": "C 1s binding energy from the Fermi level, in eV", "methods_and_checks": ["Plane-wave PAW DFT in VASP 6.6.1, as the difference of total energies with and without a core hole, corrected on a surface for the hole's periodic images. Each functional takes the same structure, which r²SCAN+rVV10 in our DFT code relaxed, mostly from a learned potential's proposal. Each element's binding energies are tied to one measured line, so the functionals' agreement on their size shows little, and it's their changes between members that test them. The runs have a frozen core, and on our test molecules r²SCAN's 2p shifts of Al, Si, P and S were on average 6 to 7% larger than all-electron PySCF's, by up to 0.6 eV, and some metals' were off by as large a share or more. A small shift whose initial- and final-state parts nearly cancel can be off by a larger one. A member with unlike atoms of an element gives the sort that its note names. Unless the quantity names an element, that atom can be of another element from one member to the next, as the one that binds comes first. Outside metals each face has its own zero, its vacuum level, so a change of binding energy between faces includes that of their potentials, and spectra wouldn't show it as it stands. Members can differ in their site and coverage, and their own records have the known errors."], "members": [{"member": "MeSH", "note": "1s of C in MeSH, bonded to 3 H and S; its sort is unchecked against measurements", "r²SCAN": 285.01, "RPBE": 284.99, "PBEsol": 284.98}, {"member": "EtSH", "note": "1s of C in EtSH, bonded to 2 H, C and S; its sort is unchecked against measurements", "r²SCAN": 285.09, "RPBE": 285.07, "PBEsol": 285.08}, {"member": "BuSH", "note": "1s of C in BuSH, bonded to 2 H, C and S; its sort is unchecked against measurements", "r²SCAN": 285.02, "RPBE": 284.99, "PBEsol": 285.02}, {"member": "HexSH", "note": "1s of C in HexSH, bonded to 2 H, C and S; its sort is unchecked against measurements", "r²SCAN": 285.0, "RPBE": 284.99, "PBEsol": 285.0}, {"member": "PhSH", "note": "1s of C in PhSH, bonded to H and 2 C, and to 2 W of the surface; the mean of 1 at 284.43 and 2 at 284.72 in r²SCAN; its sort is unchecked against measurements", "r²SCAN": 284.62, "RPBE": 284.64, "PBEsol": 284.75}], "agreement": {"margin": 0.1, "all methods": {"on_each_member's_sign": {"agree": 5, "disagree": 0}, "on_each_pair's_order": {"agree": 4, "disagree": 0, "too_close_to_tell": 6}}, "RPBE against r²SCAN": {"on_each_member's_sign": {"agree": 5, "disagree": 0}, "on_each_pair's_order": {"agree": 4, "disagree": 0, "too_close_to_tell": 6}, "mean_difference": -0.012, "mean_absolute_difference_as_percent_of_the_mean_size": 0.0, "mean_absolute_difference_in_changes_between_members_as_percent_of_their_mean_size": 11.5}, "PBEsol against r²SCAN": {"on_each_member's_sign": {"agree": 5, "disagree": 0}, "on_each_pair's_order": {"agree": 4, "disagree": 0, "too_close_to_tell": 6}, "mean_difference": 0.018, "mean_absolute_difference_as_percent_of_the_mean_size": 0.0, "mean_absolute_difference_in_changes_between_members_as_percent_of_their_mean_size": 34.4}}}]}